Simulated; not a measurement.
{"formula": "C20H16N2", "space_group": "P2_1", "property": "electric field gradients and quadrupole couplings", "method": {"name": "r²SCAN+rVV10", "program": "dft", "known_error": "In our tests on 74 crystals, 83 quadrupole couplings of various elements lay typically 10% from the measured ones, and within 25% four times in five, though small ones can be far off."}, "notes": ["The gradients are for atoms at rest. Vzz is the tensor's principal value of largest size. A coupling is the size of eQVzz/h, for the isotope's tabulated quadrupole moment Q (Stone, IAEA, INDC(NDS)-0833, 2021). A site's number counts its element's sites in the structure's order.", "Our tests had no ²H, and no ¹⁴N in a molecule. Where water or a CH₃, NH₃ or NH₄ group turns, a measured coupling is an average, and can be far smaller.", "The remaining notes are on the crystal's structure and ground state.", "In a crystal of molecules, the gap in r²SCAN+rVV10 was typically 35 to 45% narrower than by G₀W₀ in our tests."], "structure": {"cell": {"a": 8.505, "b": 6.035, "c": 14.334, "beta": 101.43}, "sites": [["C", "2a", 0.081, 0, 0.2299], ["C", "2a", 0.1037, 0.579, 0.9685], ["C", "2a", 0.1237, 0.5449, 0.6032], ["C", "2a", 0.164, 0.3227, 0.7517], ["C", "2a", 0.1515, 0.5544, 0.5129], ["C", "2a", 0.1588, 0.1912, 0.2074], ["C", "2a", 0.1725, 0.5568, 0.8883], ["C", "2a", 0.17, 0.8391, 0.2882], ["C", "2a", 0.1959, 0.6572, 0.053], ["C", "2a", 0.2366, 0.1205, 0.778], ["C", "2a", 0.2333, 0.3795, 0.4765], ["C", "2a", 0.2579, 0.1871, 0.6258], ["C", "2a", 0.2848, 0.1988, 0.5324], ["C", "2a", 0.2956, 0.0362, 0.7005], ["C", "2a", 0.322, 0.2188, 0.2417], ["C", "2a", 0.3336, 0.6135, 0.8945], ["C", "2a", 0.3327, 0.8693, 0.3228], ["C", "2a", 0.3561, 0.714, 0.0594], ["C", "2a", 0.4101, 0.0591, 0.3002], ["C", "2a", 0.4244, 0.6911, 0.9793], ["H", "2a", -0.0205, 0.5339, 0.965], ["H", "2a", 0.0632, 0.673, 0.6352], ["H", "2a", 0.0913, 0.3175, 0.1629], ["H", "2a", 0.1101, 0.6989, 0.4703], ["H", "2a", 0.1107, 0.6893, 0.3047], ["H", "2a", 0.1418, 0.6735, 0.115], ["H", "2a", 0.2457, 0.0445, 0.8471], ["H", "2a", 0.2537, 0.3866, 0.4043], ["H", "2a", 0.3468, 0.0629, 0.5058], ["H", "2a", 0.3578, 0.8821, 0.6971], ["H", "2a", 0.3795, 0.3685, 0.2231], ["H", "2a", 0.3877, 0.594, 0.8325], ["H", "2a", 0.4001, 0.743, 0.3677], ["H", "2a", 0.4267, 0.774, 0.126], ["H", "2a", 0.4508, 0.2336, 0.0174], ["H", "2a", 0.463, 0.5806, 0.6712], ["N", "2a", 0.0849, 0.4697, 0.8017], ["N", "2a", 0.1771, 0.3656, 0.6592]], "relaxed_in": "r²SCAN+rVV10", "starting_structure": "a measured one from the Crystallography Open Database"}, "values": {"sites": {"C1": {"Vzz_1e21_V_per_m2": -2.97, "asymmetry": 0.21}, "C2": {"Vzz_1e21_V_per_m2": 2.33, "asymmetry": 0.22}, "C3": {"Vzz_1e21_V_per_m2": -2.87, "asymmetry": 0.08}, "C4": {"Vzz_1e21_V_per_m2": 2.81, "asymmetry": 0.42}, "C5": {"Vzz_1e21_V_per_m2": 2.31, "asymmetry": 0.05}, "C6": {"Vzz_1e21_V_per_m2": 2.2, "asymmetry": 0.25}, "C7": {"Vzz_1e21_V_per_m2": -3.04, "asymmetry": 0.01}, "C8": {"Vzz_1e21_V_per_m2": 2.09, "asymmetry": 0.33}, "C9": {"Vzz_1e21_V_per_m2": 3.01, "asymmetry": 0.14}, "C10": {"Vzz_1e21_V_per_m2": 2.05, "asymmetry": 0.18}, "C11": {"Vzz_1e21_V_per_m2": 2.43, "asymmetry": 0.2}, "C12": {"Vzz_1e21_V_per_m2": -2.71, "asymmetry": 0.64}, "C13": {"Vzz_1e21_V_per_m2": 2.59, "asymmetry": 0.34}, "C14": {"Vzz_1e21_V_per_m2": 0.93, "asymmetry": 0.3}, "C15": {"Vzz_1e21_V_per_m2": 3.08, "asymmetry": 0.09}, "C16": {"Vzz_1e21_V_per_m2": 2.25, "asymmetry": 0.31}, "C17": {"Vzz_1e21_V_per_m2": 3.14, "asymmetry": 0.1}, "C18": {"Vzz_1e21_V_per_m2": 2.67, "asymmetry": 0.09}, "C19": {"Vzz_1e21_V_per_m2": 2.34, "asymmetry": 0.2}, "C20": {"Vzz_1e21_V_per_m2": 3.12, "asymmetry": 0.08}, "H1": {"Vzz_1e21_V_per_m2": 2.87, "asymmetry": 0.08, "isotope": "2H", "quadrupole_coupling_size_MHz": 0.198, "highest_NQR_line_MHz": 0.152}, "H2": {"Vzz_1e21_V_per_m2": 2.88, "asymmetry": 0.11, "isotope": "2H", "quadrupole_coupling_size_MHz": 0.199, "highest_NQR_line_MHz": 0.154}, "H3": {"Vzz_1e21_V_per_m2": 2.9, "asymmetry": 0.07, "isotope": "2H", "quadrupole_coupling_size_MHz": 0.201, "highest_NQR_line_MHz": 0.154}, "H4": {"Vzz_1e21_V_per_m2": 2.9, "asymmetry": 0.07, "isotope": "2H", "quadrupole_coupling_size_MHz": 0.2, "highest_NQR_line_MHz": 0.154}, "H5": {"Vzz_1e21_V_per_m2": 2.86, "asymmetry": 0.08, "isotope": "2H", "quadrupole_coupling_size_MHz": 0.198, "highest_NQR_line_MHz": 0.152}, "H6": {"Vzz_1e21_V_per_m2": 2.89, "asymmetry": 0.05, "isotope": "2H", "quadrupole_coupling_size_MHz": 0.2, "highest_NQR_line_MHz": 0.152}, "H7": {"Vzz_1e21_V_per_m2": 2.95, "asymmetry": 0.06, "isotope": "2H", "quadrupole_coupling_size_MHz": 0.204, "highest_NQR_line_MHz": 0.156}, "H8": {"Vzz_1e21_V_per_m2": 2.88, "asymmetry": 0.07, "isotope": "2H", "quadrupole_coupling_size_MHz": 0.199, "highest_NQR_line_MHz": 0.153}, "H9": {"Vzz_1e21_V_per_m2": 2.88, "asymmetry": 0.06, "isotope": "2H", "quadrupole_coupling_size_MHz": 0.199, "highest_NQR_line_MHz": 0.152}, "H10": {"Vzz_1e21_V_per_m2": 3.1, "asymmetry": 0.08, "isotope": "2H", "quadrupole_coupling_size_MHz": 0.214, "highest_NQR_line_MHz": 0.165}, "H11": {"Vzz_1e21_V_per_m2": 2.83, "asymmetry": 0.06, "isotope": "2H", "quadrupole_coupling_size_MHz": 0.196, "highest_NQR_line_MHz": 0.15}, "H12": {"Vzz_1e21_V_per_m2": 2.88, "asymmetry": 0.07, "isotope": "2H", "quadrupole_coupling_size_MHz": 0.199, "highest_NQR_line_MHz": 0.153}, "H13": {"Vzz_1e21_V_per_m2": 2.88, "asymmetry": 0.06, "isotope": "2H", "quadrupole_coupling_size_MHz": 0.199, "highest_NQR_line_MHz": 0.152}, "H14": {"Vzz_1e21_V_per_m2": 2.88, "asymmetry": 0.06, "isotope": "2H", "quadrupole_coupling_size_MHz": 0.199, "highest_NQR_line_MHz": 0.153}, "H15": {"Vzz_1e21_V_per_m2": 2.88, "asymmetry": 0.06, "isotope": "2H", "quadrupole_coupling_size_MHz": 0.199, "highest_NQR_line_MHz": 0.152}, "H16": {"Vzz_1e21_V_per_m2": 2.91, "asymmetry": 0.08, "isotope": "2H", "quadrupole_coupling_size_MHz": 0.201, "highest_NQR_line_MHz": 0.155}, "N1": {"Vzz_1e21_V_per_m2": -11.4, "asymmetry": 0.02, "Vzz_axis": "at 87° to its shortest bond (to C)", "isotope": "14N", "quadrupole_coupling_size_MHz": 5.62, "highest_NQR_line_MHz": 4.25}, "N2": {"Vzz_1e21_V_per_m2": -3.84, "asymmetry": 0.12, "Vzz_axis": "at 88° to its shortest bond (to C)", "isotope": "14N", "quadrupole_coupling_size_MHz": 1.9, "highest_NQR_line_MHz": 1.48}}}, "ground_state": {"method": "r²SCAN+rVV10", "program": "dft", "energy_above_hull_meV_per_atom": 193, "magnetic_order": "none"}, "notes_on_the_results": {"notes": ["By Löwdin's projections, N1's p orbital along the axis of Vzz holds 1.66 electrons, and the two across it 1.16 each on average; N2's p orbital along the axis of Vzz holds 1.44 electrons, and the two across it 1.20 each on average. These counts move charge from anions to cations, so they compare only between sites with like neighbours, and to about 0.03 electron. In our tests such counts followed large changes of a gradient, but not always those of about 10%.", "The remaining notes are on the crystal's structure and ground state.", "Its volume ends 7% smaller than in the measured structure from which it began. The calculation leaves out thermal and zero-point expansion."]}, "run_times": {"this_property": ["r²SCAN+rVV10 single point with electric field gradients (76 atoms, 60 k-points): 49 s on 16 vCPUs (Intel Xeon).", "r²SCAN+rVV10 single point (76 atoms, 60 k-points): 41 s on 16 vCPUs (AMD EPYC).", "Together these used 24 vCPU-minutes."]}}